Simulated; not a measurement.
{"formula": "Sr3Pt8Ge", "space_group": "R3m", "property": "optical response and colour of a metal", "method": {"name": "r²SCAN", "program": "dft", "known_error": "In our tests on 21 metals, its reflectance near 633 nm missed the measured one by 4 percentage points in the median, but by 19 to 28 in copper, TiN and AuAl₂, and in an earlier test by 38 in VN."}, "notes": ["The spectrum is that of independent particles, without local fields or spin–orbit coupling. The free electrons' damping isn't calculated, but taken as 0.1 eV. The transitions between bands are smeared by 0.1 eV, and their lifetimes, which would smooth peaks and dips, are left out.", "A reflectance is a flat surface's at normal incidence, and the colour is that of its mirror reflection in daylight. They and ε are means over polarisations. The film is free-standing and has that mean ε, and the sunlight is AM1.5G. The sphere is far smaller than the wavelength, and a value for a range is a mean over photon energy.", "The lowest plasmon is taken as the first energy at which ε₁ rises through zero with an ε₂ under 2, or under 5 if that zero is sharp."], "structure": {"cell": {"a": 5.53, "c": 26.819}, "sites": [["Sr", "3a", 0, 0, 0], ["Sr", "3a", 0, 0, 0.1317], ["Sr", "3a", 0, 0, 0.5202], ["Pt", "3a", 0, 0, 0.3163], ["Pt", "3a", 0, 0, 0.8192], ["Pt", "9b", 0.1635, 0.8365, 0.4025], ["Pt", "9b", 0.1669, 0.8331, 0.9017], ["Ge", "3a", 0, 0, 0.665]], "relaxed_in": "r²SCAN", "starting_structure": "a calculated one from the Alexandria database"}, "values": {"unscreened_plasma_energy_of_free_electrons_eV": 3.37, "least_unscreened_plasma_energy_over_polarisations_eV": 3.26, "polarisation_of_plasmon_and_onset": "none, as they are those of the mean ε", "lowest_plasmon_eV": null, "interband_onset_eV": null, "reflectance_percent": {"450 nm": 53, "550 nm": 53, "633 nm": 54, "650 nm": 54}, "permittivity_at_633_nm": {"ε1": 1.6, "ε2": 22}, "interband_ε2": {"0.5 eV": 73, "0.75 eV": 36, "1 eV": 28, "1.25 eV": 22, "1.5 eV": 20, "2 eV": 22, "3 eV": 12, "5 eV": 5.9}, "colour_CIELAB": {"L*": 78, "a*": 0, "b*": 1, "C*": 1}, "sunlight_absorbed_by_an_opaque_piece_percent": 43, "daylight_through_a_10_nm_film_percent": 23, "width_of_hyperbolic_range_eV": 0.0, "absorption_of_a_small_sphere_in_water_um2_per_um3": {"400 to 700 nm": 16, "700 to 1350 nm": 6.1}, "mean_interband_ε2_from_800_to_2500_nm": 31}, "ground_state": {"method": "r²SCAN", "program": "dft", "energy_above_hull_meV_per_atom": 88, "magnetic_order": "none"}, "notes_on_the_results": {"notes": ["The free electrons' plasma energy is 3.37 eV (3.4 across c and 3.3 along c). The mean ε₁ first rises through zero at 1.35 eV, but with an ε₂ of 21 that is too damped to count as a plasmon. The mean ε has no plasmon up to 24 eV.", "The mean ε₂ of the transitions between bands is already over 1 at 0.3 eV, the lowest energy that is looked at, so no onset is given.", "The absorption of a small sphere of it in water has no strong, clear peak between 0.5 and 5 eV, but rises to 77 μm² per μm³ by 5 eV. The sphere's plasmon needs ε₁ near −3.5 and a small ε₂.", "From 6.75 eV to 7.19 eV, ε₁ is negative for one polarisation and positive for another, and that is the widest of several such stretches. But to count as hyperbolic it has to be larger in size than ε₂ in both, and no such range is 0.05 eV wide. Within that stretch it comes nearest at 7.08 eV, where ε is 0.10 + 4.1i across c and −0.17 + 3.9i along c."]}, "run_times": {"this_property": ["r²SCAN single point with independent-particle optics (12 atoms, 256 k-points, 219 bands, k·p interpolation between the k-points): 4.1 min on 4 vCPUs (Intel Xeon)."]}}